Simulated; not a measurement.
{"subject": "A step of wet etching: the Ge–Ge bond of GeH₂(GeH₃)–GeH₃, attacked in water by HF, with 2 further water molecules", "context": "The cluster is a free molecule that stands for one site of germanium, with no lattice to hold it. The etchant is met in dilute HF. Clusters and etchants are crossed systematically, so this needn't be a workable etch, and one step's rate isn't a film's etch rate.", "cluster_smiles": "[GeH3][GeH2:1][GeH3:2]", "etchant_smiles": "[FH:3]", "numbered_atoms": "1 is the centre, 2 leaves it, and 3 or an atom like it attacks. Protons on N, O, S and halogens are free to move, so the names are of the starting forms.", "total_charge": 0, "method": {"search": "A learned potential (OrbMol-v2), with a correction for the solvent that we fitted to DFT, searched at random for the complexes, intermediates and saddles, with protons passing directly or by way of the other molecules. It kept only paths on which the named etchant breaks the named bond, though a water may bind the centre too, and which leave the cluster's other bonds whole. So an attack by another of the molecules, on another bond or on a capping group may be faster. Most of that search ran on a quicker network that we taught to copy the potential, which then refined the lowest. All structures are closed shells, so no path by way of radicals, or of the solid's own electrons and holes, was searched.", "structures_and_vibrations": "B3LYP-D4 in PySCF, in a C-PCM continuum of water with SMD's radii (but at least 2 Å for metals), then converged the lowest candidates, followed each saddle downhill to both its ends by relaxations in short steps, and gave the vibrations, by differences of its forces. Its basis is def2-SVP on H to F, and def2-TZVP on heavier atoms without the main groups' f functions, with diffuse functions on N, chalcogens and halogens. Every structure, vibration and energy here is from DFT or beyond. ", "energies": "Final energies are single points by PySCF, in the def2-TZVPD basis with density fitting, in SMD's continuum of water at 25 °C, with SMD18's radii for Br and I and at least 2 Å for each metal. Elements past Kr have def2's scalar-relativistic core potentials, and there is no other relativity, no spin–orbit coupling and no counterpoise correction. The second continuum is C-PCM, with 1.2 times the van der Waals radii (1.32 Å for H, and at least 2.4 Å for metals) and no surface tensions. The values in a vacuum are on the same structures. There most ions with two or more negative charges don't bind their last electrons, which only the basis holds in. CCSD(T) is a composite estimate of its basis limit in a vacuum, with ωB97M-V's solvation energy added: Hartree–Fock in quadruple zeta, MP2's correlation extrapolated from triple and quadruple zeta (both by PySCF), and Psi4's DLPNO-CCSD(T) less its local MP2 in triple zeta, with its normal cut-offs, but for a tight one on pairs and looser ones on triples. The bases are jun-cc-pV(n+d)Z for H, B to F and Al to Cl, cc-pwCVnZ for the d block, and aug-cc-pwCVnZ less its highest diffuse shell for the heavier p block, with core potentials from Cu on. The d block's outer cores and the heavier p block's d shells are correlated, and other cores are frozen. On 14 small reactions of ours, the local approximation was 0.014 eV (0.6% of their mean size) from canonical CCSD(T) on average, and at most 0.04 eV (3%), and bound every complex a little too weakly.", "charges_and_bond_orders": "Charges, Wiberg's bond orders (both in intrinsic atomic orbitals) and frontier levels are ωB97M-V's in SMD. Atoms are numbered by their lines in that point's own structure, and angles are in degrees.", "free_energies": "A free energy adds to each method's energy the zero-point and thermal terms of a rigid rotor and harmonic oscillator, with Grimme's free-rotor entropy for soft modes, at 1 mol/L. Each state is the lowest arrangement that was found for it, with no symmetry number or entropy of conformers, so values are for one bond. Changes of conformer and of hydrogen bonds, the moves of protons away from an intermediate's centre or within the reactants' and products' complexes, and a metal's uptake of water are all taken to be fast.", "barriers_and_rates": "The barrier is the largest rise in free energy along the path, from the separate reactants, their complex, or any intermediate that is reached before that rise's top. B3LYP-D4, with estimated thermal terms, judges which minima off the path are so reached. But where such a minimum seemed deep enough to raise the barrier, and its way in lay within about 30 kJ/mol of that top, ωB97M-V at 25 °C settles it for all methods. Every method's barrier is along the path that is lowest by ωB97M-V, which needn't be its own lowest. Rates are Eyring's, with no tunnelling or recrossing. The continuum is that of pure water at 25 °C at every temperature, which is a rough stand-in for a hot or concentrated bath, and its own entropy is counted in the energy. Bringing molecules together costs a gas's entropy here, so a barrier from the separate reactants probably grows too fast with temperature, by roughly 15 kJ/mol in 100 K, and these rates give no reliable activation energy."}, "known_errors": "These calculations missed their check against measurements, in every method. On 31 measured rates of molecules in water, ωB97M-V's barriers are 13 kJ/mol (17%) off on average, which is over a hundredfold in rate. It orders 49 of 53 clearly different pairs of molecules' rates rightly, but its differences are about as far off as the measured ones are large. Against 19 etch rates of Si, Ge and their compounds, each taken as one site's barrier, it's 27 kJ/mol (30%) off, and orders only 16 of 21 clear pairs rightly, so it doesn't predict selectivities. Its 22 activation energies are 30 kJ/mol (51%) too low on average. No molecule tested an oxidation, fluoride's attack on Si, or any bond of Si or Ge but Si–O, and nothing tested HfO₂, ZrO₂, a low-k film or any III–V compound but AlN. For bonds of Ge, ωB97M-V rightly makes SiGe slower than Si in TMAH, but with a barrier 40 kJ/mol (46%) too high. That of Ge in H₂O₂ is 57 (83%) too high, which wrongly makes it slower than Si there, though it really etches far faster. In our own tests, three new searches in place of the one, with an earlier and less thorough way of following them up, moved 102 barriers by 4 kJ/mol (6%) on average, 13 of them by over 10, and by at most 26. Converging and vibrating the structures again in a triple-zeta basis on every atom moved 21 smaller cases' barriers by 1.2 kJ/mol (1.4%) on average, and by at most 4. The forces leave out the grid's response. Adding it, on a finer grid, moved 34 structures' free energies by 0.3 kJ/mol on average (0.4% of a typical barrier), and by at most 3.", "separate_reactants": {"about": "The zero of every level is the cluster alone at 1 mol/L, and the etchant together with its waters at 1 mol/L, each in the continuum.", "cluster": {"centre": "Ge2", "centre's_charge": 0.15, "centre's_neighbours": [{"atoms": "Ge2–Ge3", "group": "GeH₃, which leaves", "length_ang": 2.437, "bond_order": 0.99, "charge": 0.28}, {"atoms": "Ge2–Ge1", "group": "GeH₃", "length_ang": 2.437, "bond_order": 0.99, "charge": 0.28, "angle_from_the_leaving_atom": 111}, {"atoms": "Ge2–H7", "group": "H", "length_ang": 1.546, "bond_order": 0.97, "charge": -0.08, "angle_from_the_leaving_atom": 110}, {"atoms": "Ge2–H8", "group": "H", "length_ang": 1.546, "bond_order": 0.97, "charge": -0.08, "angle_from_the_leaving_atom": 110}], "highest_filled_eV": -9.348, "lowest_empty_eV": 1.337}, "etchant_with_its_waters": {"molecules": "HF + 2 H₂O", "highest_filled_eV": -11.916}}, "mechanism": "direct: no adduct of the new group was found to lie on the path", "lowest_path_found": [{"point": "the reactants' complex", "molecules": "Ge₃H₈ + HF + 2 H₂O", "free_energy_at_25_C_kJ_per_mol": {"ωB97M-V": 25.7, "PBE0-D3(BJ)": 23.8, "r²SCAN-D4": 25.4, "LC-ωPBE-D3(BJ)": 24.5, "ωB97M-V in C-PCM": 40.6}, "energy_without_thermal_terms_by_ωB97M-V_kJ_per_mol": -20.5, "centre": "Ge2", "centre's_charge": 0.14, "centre's_neighbours": [{"atoms": "Ge2–Ge3", "group": "GeH₃, which leaves", "length_ang": 2.437, "bond_order": 0.99, "charge": 0.27}, {"atoms": "Ge2–Ge1", "group": "GeH₃", "length_ang": 2.436, "bond_order": 1.0, "charge": 0.28, "angle_from_the_leaving_atom": 112}, {"atoms": "Ge2–H10", "group": "H", "length_ang": 1.547, "bond_order": 0.97, "charge": -0.07, "angle_from_the_leaving_atom": 109}, {"atoms": "Ge2–H11", "group": "H", "length_ang": 1.545, "bond_order": 0.96, "charge": -0.08, "angle_from_the_leaving_atom": 111}], "imaginary_modes_counted_as_real_per_cm": ["34i"]}, {"point": "saddle 1", "what": "Between the two ends of its descents, Ge2–F4 forms, Ge2–Ge3 breaks, H16 moves from O5 to O6, H17 moves from F4 to O5 and H18 moves from O6 to Ge3.", "unstable_mode_per_cm": "32i", "that_mode_mostly_changes": ["Ge2–Ge3", "F4–H17", "Ge3–H18"], "free_energy_at_25_C_kJ_per_mol": {"ωB97M-V": 173.1, "PBE0-D3(BJ)": 171.3, "r²SCAN-D4": 164.3, "LC-ωPBE-D3(BJ)": 184.3, "ωB97M-V in C-PCM": 199.7}, "energy_without_thermal_terms_by_ωB97M-V_kJ_per_mol": 124.7, "centre": "Ge2", "centre's_charge": 0.58, "centre's_neighbours": [{"atoms": "Ge2–Ge3", "group": "GeH₃, which leaves", "length_ang": 2.969, "bond_order": 0.41, "charge": -0.23}, {"atoms": "Ge2–Ge1", "group": "GeH₃", "length_ang": 2.43, "bond_order": 0.97, "charge": 0.26, "angle_from_the_leaving_atom": 88}, {"atoms": "Ge2–F4", "group": "F", "length_ang": 1.923, "bond_order": 0.41, "charge": -0.69, "hydrogen_bonds_accepted": 0, "angle_from_the_leaving_atom": 171}, {"atoms": "Ge2–H10", "group": "H", "length_ang": 1.539, "bond_order": 0.93, "charge": -0.09, "angle_from_the_leaving_atom": 76}, {"atoms": "Ge2–H11", "group": "H", "length_ang": 1.536, "bond_order": 0.93, "charge": -0.1, "angle_from_the_leaving_atom": 90}], "other_changing_bonds": [{"atoms": "Ge3–H18", "length_ang": 2.344, "bond_order": 0.1}, {"atoms": "F4–H17", "length_ang": 3.475, "bond_order": 0}, {"atoms": "O5–H16", "length_ang": 1.393, "bond_order": 0.27}, {"atoms": "O6–H16", "length_ang": 1.081, "bond_order": 0.56}]}, {"point": "the products' complex", "molecules": "Ge₂H₅F + GeH₄ + 2 H₂O", "free_energy_at_25_C_kJ_per_mol": {"ωB97M-V": 27.8, "PBE0-D3(BJ)": 47.8, "r²SCAN-D4": 37.2, "LC-ωPBE-D3(BJ)": 34.8, "ωB97M-V in C-PCM": 39.4}, "energy_without_thermal_terms_by_ωB97M-V_kJ_per_mol": -13.9, "centre": "Ge2", "centre's_charge": 0.73, "centre's_neighbours": [{"atoms": "Ge2–Ge3", "group": "GeH₄, which leaves", "length_ang": 4.15, "bond_order": 0, "charge": 0.39}, {"atoms": "Ge2–Ge1", "group": "GeH₃", "length_ang": 2.433, "bond_order": 0.97, "charge": 0.26}, {"atoms": "Ge2–F4", "group": "F", "length_ang": 1.859, "bond_order": 0.51, "charge": -0.65, "hydrogen_bonds_accepted": 0}, {"atoms": "Ge2–H10", "group": "H", "length_ang": 1.533, "bond_order": 0.94, "charge": -0.1}, {"atoms": "Ge2–H11", "group": "H", "length_ang": 1.536, "bond_order": 0.94, "charge": -0.09}], "imaginary_modes_counted_as_real_per_cm": ["56i"]}], "barrier": {"at_25_C_kJ_per_mol": {"ωB97M-V": 173.1, "PBE0-D3(BJ)": 171.3, "r²SCAN-D4": 164.3, "LC-ωPBE-D3(BJ)": 184.3, "ωB97M-V in C-PCM": 199.7}, "range_over_the_methods_kJ_per_mol": 35.4, "that_range_as_percent_of_ωB97M-V's_barrier": 20, "by_ωB97M-V_it_runs": "from the separate reactants to saddle 1", "its_parts_by_ωB97M-V_kJ_per_mol": {"energy_in_a_vacuum": 200.6, "the_continuum": -75.9, "zero_point_energy": 1.1, "thermal_enthalpy": 1.1, "minus_T_times_entropy": 46.2}, "the_same_rise_by_the_structures'_B3LYP-D4_kJ_per_mol": 182.6}, "rates": [{"celsius": 25, "barrier_by_ωB97M-V_kJ_per_mol": 173.1, "log10_of_the_rate_per_second_with_1_mol_per_L_of_etchant": {"ωB97M-V": -17.5, "PBE0-D3(BJ)": -17.2, "r²SCAN-D4": -16.0, "LC-ωPBE-D3(BJ)": -19.5, "ωB97M-V in C-PCM": -22.2}, "log10_of_the_dilute_rate_constant_from_the_separate_reactants_by_ωB97M-V_L_per_mol_s": -17.5}, {"celsius": 80, "barrier_by_ωB97M-V_kJ_per_mol": 182.1, "log10_of_the_rate_per_second_with_1_mol_per_L_of_etchant": {"ωB97M-V": -14.1, "PBE0-D3(BJ)": -13.8, "r²SCAN-D4": -12.8, "LC-ωPBE-D3(BJ)": -15.7, "ωB97M-V in C-PCM": -18.0}}], "net_reaction": {"about": "That bond's reaction with the neutral reagent, between separate molecules in the continuum with no explicit water, each at 1 mol/L but for water, which is pure. Against eight measured equilibria, ωB97M-V's net reactions are 28 kJ/mol (109%) too favourable for the four in which HF replaces a borate's OH, and 6 (47%) off on average for the rest. Against the NBS tables (Wagman et al., J. Phys. Chem. Ref. Data 11, Suppl. 2, 1982), ωB97M-V in SMD hydrates a lone HF 14 kJ/mol (43%) too weakly, and a water 4 kJ/mol (16%) too strongly, which by itself makes the side with HF too high.", "smiles": "F + [GeH3][GeH2][GeH3] >> [F][GeH2][GeH3] + [GeH4]", "free_energy_at_25_C_kJ_per_mol": {"ωB97M-V": -25.9, "PBE0-D3(BJ)": -11.1, "r²SCAN-D4": -23.6, "LC-ωPBE-D3(BJ)": -20.6, "CCSD(T)": -14.6, "ωB97M-V in C-PCM": -20.6}, "energy_without_thermal_terms_by_ωB97M-V_kJ_per_mol": -13.9}, "other_saddles_or_held_points": {"about": "These are the structures' own B3LYP-D4 energies, with no thermal terms, above the reactants' complex. None is on the paths above.", "list": [{"between": ["the products' complex", "an intermediate with the bond broken and nothing in its place"], "is_a_saddle": false, "energy_kJ_per_mol": 145.9, "changing_bonds_ang": ["Ge–F 3.37"]}, {"between": ["the reactants' complex", "an intermediate with the bond broken and a new group on the centre"], "is_a_saddle": false, "energy_kJ_per_mol": 165.7, "changing_bonds_ang": ["Ge–Ge 4.00"]}, {"between": ["the reactants' complex", "an intermediate with the bond broken and nothing in its place"], "is_a_saddle": true, "energy_kJ_per_mol": 177.0, "changing_bonds_ang": ["Ge–Ge 2.74", "Ge–H 1.81", "F–H 1.44"]}, {"between": ["the reactants' complex", "a side reaction's product"], "is_a_saddle": true, "energy_kJ_per_mol": 177.4, "changing_bonds_ang": ["Ge–Ge 2.74", "Ge–H 1.84", "Ge–F 2.87", "F–H 1.44"]}]}, "starts_in_the_search": 9567, "series": ["Ge–GeH₃, with H or GeH₃ on the centre, in which what changes is the number of GeH₃ groups on the centre", "Ge(GeH₃)–GeH₃, with H or OH on the centre, in which what changes is the number of OH groups on the centre", "Ge(GeH₃)–GeH₃, with H or F on the centre, in which what changes is the number of F groups on the centre", "MH₂ with two M′H₃ groups, one of which leaves, in which what changes is the elements M and M′", "GeH₂(GeH₃)–GeH₃ with each etchant"], "structures_ang": {"the separate cluster": ["Ge 0.078 -1.775 1.013", "Ge -0.942 0.286 0.205", "Ge 0.616 1.564 -1.163", "H 1.325 -1.458 1.865", "H -0.905 -2.591 1.881", "H 0.518 -2.656 -0.175", "H -2.202 -0.053 -0.624", "H -1.400 1.145 1.406", "H -0.028 2.865 -1.689", "H 1.074 0.728 -2.376", "H 1.867 1.945 -0.344"], "the reactants' complex": ["Ge 1.768 0.409 -2.391", "Ge -0.301 -0.614 -1.610", "Ge -1.685 0.968 -0.377", "F -2.060 -0.263 3.583", "O 1.605 0.260 1.609", "O -0.397 -1.450 2.234", "H 2.537 -0.538 -3.337", "H 1.468 1.715 -3.155", "H 2.694 0.753 -1.205", "H -1.103 -1.128 -2.828", "H 0.028 -1.845 -0.736", "H -0.860 1.740 0.674", "H -2.845 0.256 0.350", "H -2.289 2.001 -1.353", "H -1.387 -0.738 3.016", "H 1.158 1.078 1.337", "H 2.098 -0.013 0.818", "H 0.349 -0.843 1.978", "H -0.778 -1.749 1.393"], "saddle 1": ["Ge 0.905 1.834 0.010", "Ge 0.049 0.245 1.636", "Ge -2.462 0.168 0.052", "F 1.492 0.393 2.898", "O 2.254 -1.610 -0.766", "O -0.123 -1.648 -1.450", "H 0.968 1.201 -1.392", "H -0.034 3.056 -0.048", "H 2.321 2.322 0.395", "H -1.031 0.679 2.642", "H 0.220 -1.269 1.444", "H -2.950 1.659 0.221", "H -3.567 -0.561 0.914", "H -3.052 -0.114 -1.392", "H 2.668 -0.764 -1.008", "H 0.913 -1.600 -1.145", "H 2.303 -1.648 0.205", "H -0.676 -1.045 -0.860", "H -0.199 -1.297 -2.357"], "the products' complex": ["Ge -1.634 1.271 -0.819", "Ge 0.516 0.577 -1.721", "Ge 1.564 0.607 2.294", "F 1.431 2.196 -1.712", "O -0.547 -1.758 -1.776", "O -0.619 -2.245 0.937", "H -1.514 2.693 -0.237", "H -2.680 1.281 -1.953", "H -2.111 0.313 0.285", "H 1.478 -0.236 -0.847", "H 0.606 0.275 -3.224", "H 1.723 0.924 3.793", "H 0.096 0.801 1.882", "H 1.982 -0.851 2.037", "H 2.460 1.551 1.474", "H -1.457 -1.754 -2.111", "H -0.625 -1.991 -0.819", "H -0.974 -1.411 1.284", "H 0.306 -2.244 1.234"]}, "run_times": ["search by a learned potential (OrbMol-v2) plus a model of solvation, 3 runs (8 to 19 atoms): 83 to 1,063 s each on 16 vCPUs (AMD EPYC, Intel Xeon).", "convergence of saddles, with the descents to their ends, by B3LYP-D4 in C-PCM water, in PySCF, 7 runs (19 atoms): 595 to 1,241 s each on 8 vCPUs (AMD EPYC).", "relaxation of the lowest candidates by B3LYP-D4 in C-PCM water, in PySCF, 2 runs (19 atoms): 296 to 333 s each on 8 vCPUs (AMD EPYC).", "vibrations by B3LYP-D4 in C-PCM water, in PySCF, 3 runs (19 atoms): 374 to 448 s each on 16 vCPUs (AMD EPYC, Intel Xeon).", "def2-TZVPD single points in PySCF, in four functionals in SMD water, and in ωB97M-V also in C-PCM and a vacuum, 10 runs (2 to 19 atoms): 11 to 517 s each on 4 vCPUs (AMD EPYC, Intel Xeon).", "relaxation of the lowest candidates by B3LYP-D4 in C-PCM water, in PySCF, 5 runs (2 to 11 atoms): 12 to 59 s each on 4 vCPUs (AMD EPYC).", "vibrations by B3LYP-D4 in C-PCM water, in PySCF, 5 runs (2 to 11 atoms): 7 to 227 s each on 4 vCPUs (AMD EPYC).", "search by a learned potential (OrbMol-v2) plus a model of solvation, 3 runs (2 to 8 atoms): 11 to 151 s each on 4 vCPUs (AMD EPYC)."]}